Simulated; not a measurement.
{"material": "MgS₀.₃₁₂₅Se₀.₆₈₇₅/In₀.₆₈₇₅Al₀.₃₁₂₅As₀.₆₂₅P₀.₃₇₅ on Zn₀.₁₂₅Cd₀.₈₇₅S(110)", "family": "junctions between semiconductors of different families", "design": {"substrate": "Zn0.125Cd0.875S", "face": "110", "first": "MgS0.3125Se0.6875", "second": "In0.6875Al0.3125As0.625P0.375"}, "method": "VASP, version 6.6.1. Each layer is strained to the substrate's lattice and relaxed in r²SCAN+rVV10, an alloy as one quasirandom cell of 32 atoms. Its band edges are HSE06's, plus the shift that spin–orbit coupling gives the valence edge at Γ in r²SCAN. An alloy's conduction edge is the centre of its lowest valley, by our own unfolding of the cell's states. A cubic alloy's valence edge comes from the centre of its cell's three top levels, which our own code splits again by the standard three-band formula, with the parent crystals' calculated splitting under that strain and the cell's own strength of spin–orbit coupling. A superlattice of the two, of 24 to 128 atoms and relaxed in r²SCAN, lines them up by the electrostatic potential at its inner atoms. Our own optimiser moves the atoms, and a step whose electrons don't converge is discarded and repeated with another algorithm.", "check_against_measurements": {"summary": "Against 14 measured junctions between families, the barrier for holes missed by 0.38 eV on average and by up to 0.75. Ten have germanium or its tin alloy as one side, six of them from one laboratory, and all ten steps came out too large in size. Only two join a III–V to a II–VI, and both came out about 0.2 eV too small. The other two, with silicon and copper chloride, came out 0.6 eV too small, and silicon-rich layers were left out of these rules after that was seen. Ten were measured on (001), where the offset depends on the interface's make-up, and all were calculated on (110). Barriers for electrons missed by 0.34 on average, their changes were no better than predicting none, and the gaps weren't scored.", "properties": {"barrier for holes": {"bar": "missed, with values 0.38 eV off on average against a bar of 0.34, though its error in a change is 0.17 where predicting no change has 0.49", "least_change_taken_as_resolved": "0.65 eV"}}, "failed": {"barrier for electrons": "an error in a change of 0.34 eV, against a bar of 0.17 and 0.33 for predicting no change"}}, "no_result": "The relaxation of MgS₀.₃₁₂₅Se₀.₆₈₇₅ did not settle in 22 steps.", "run_times": ["r²SCAN+rVV10 relaxation of a strained layer in VASP, with no result: 9,702 s on 16 vCPUs (AMD EPYC).", "r²SCAN+rVV10 relaxation of a strained layer in VASP (32 atoms): 1,905 s on 16 vCPUs (Intel Xeon).", "r²SCAN levels of a strained layer, without and with spin–orbit coupling, in VASP (32 atoms): 395 s on 16 vCPUs (AMD EPYC).", "r²SCAN and HSE06 levels of a strained layer in VASP (32 atoms): 1,784 s on 16 vCPUs (AMD EPYC)."]}